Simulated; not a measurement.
{"series": "Ions by the loss of Cl from TiCl2(OH)ₙ, in the gas", "what_changes": "the number of OH ligands, n", "about": "These values are gathered from the members' own records, and the series may have further members that aren't given here. A pair of members is compared in the methods that have both. The methods disagree on it if two put it in opposite orders, each by more than any stated margin, and it's otherwise too close to tell if one is within that margin. Signs are counted likewise. A percentage is null where the mean size is within the margin. Agreement between methods doesn't show that they're right.", "quantities": [{"quantity": "the threshold at 0 K of dissociative attachment, with the electron on what is lost, in eV", "methods_and_checks": ["A threshold is the least energy that an electron has to bring for the parts at rest, with no barrier or resonance calculated, and a negative one means that the step gives out energy. Single points in PySCF, in a triple-zeta basis with diffuse functions (quadruple zeta for CCSD(T)), on ωB97X-D3(BJ) structures, with a shared spin–orbit shift and, unless the value is vertical, zero-point energy. A member may never have been made. Each ion has the lowest form that any start reached. Other isomers weren't searched for, and may lie lower. Thresholds of attachment aren't checked against measurements."], "members": [{"member": "e⁻ + TiCl2(OH) → TiCl(OH) + Cl⁻", "ωB97M-V": 1.06, "PBE0-D3(BJ)": 1.15, "r²SCAN-D4": 1.28, "B2GP-PLYP-D3(BJ)": 1.16, "CCSD(T)": 1.25}, {"member": "e⁻ + TiCl2(OH)2 → TiCl(OH)2 + Cl⁻", "ωB97M-V": 0.28, "PBE0-D3(BJ)": 0.49, "r²SCAN-D4": 0.79, "B2GP-PLYP-D3(BJ)": 0.6, "CCSD(T)": 0.56}], "agreement": {"margin": 0.05, "all methods": {"on_each_member's_sign": {"agree": 2, "disagree": 0}, "on_each_pair's_order": {"agree": 1, "disagree": 0}}, "PBE0-D3(BJ) against ωB97M-V": {"on_each_member's_sign": {"agree": 2, "disagree": 0}, "on_each_pair's_order": {"agree": 1, "disagree": 0}, "mean_difference": 0.15, "mean_absolute_difference_as_percent_of_the_mean_size": 22.4, "mean_absolute_difference_in_changes_between_members_as_percent_of_their_mean_size": 15.4}, "r²SCAN-D4 against ωB97M-V": {"on_each_member's_sign": {"agree": 2, "disagree": 0}, "on_each_pair's_order": {"agree": 1, "disagree": 0}, "mean_difference": 0.365, "mean_absolute_difference_as_percent_of_the_mean_size": 54.5, "mean_absolute_difference_in_changes_between_members_as_percent_of_their_mean_size": 37.2}, "B2GP-PLYP-D3(BJ) against ωB97M-V": {"on_each_member's_sign": {"agree": 2, "disagree": 0}, "on_each_pair's_order": {"agree": 1, "disagree": 0}, "mean_difference": 0.21, "mean_absolute_difference_as_percent_of_the_mean_size": 31.3, "mean_absolute_difference_in_changes_between_members_as_percent_of_their_mean_size": 28.2}, "CCSD(T) against ωB97M-V": {"on_each_member's_sign": {"agree": 2, "disagree": 0}, "on_each_pair's_order": {"agree": 1, "disagree": 0}, "mean_difference": 0.235, "mean_absolute_difference_as_percent_of_the_mean_size": 35.1, "mean_absolute_difference_in_changes_between_members_as_percent_of_their_mean_size": 11.5}}}, {"quantity": "the threshold at 0 K of dissociative ionisation, in eV", "methods_and_checks": ["A threshold is the least energy that an electron has to bring for the parts at rest, with no barrier or resonance calculated, and a negative one means that the step gives out energy. Single points in PySCF, in a triple-zeta basis with diffuse functions (quadruple zeta for CCSD(T)), on ωB97X-D3(BJ) structures, with a shared spin–orbit shift and, unless the value is vertical, zero-point energy. A member may never have been made. Each ion has the lowest form that any start reached. Other isomers weren't searched for, and may lie lower. The check that follows covers only the members that are marked as within it. On 16 measured thresholds of dissociative ionisation (of halomethanes, three hydrides and three carbonyls), ωB97M-V is off by a mean of 0.25 eV (2.1%), which passes the limit of 3% that was set beforehand, as do its trends."], "members": [{"member": "e⁻ + TiCl2(OH) → TiCl(OH)⁺ + Cl + 2 e⁻", "ωB97M-V": 12.06, "PBE0-D3(BJ)": 12.07, "r²SCAN-D4": 12.2, "B2GP-PLYP-D3(BJ)": 12.11, "CCSD(T)": 12.24}, {"member": "e⁻ + TiCl2(OH)2 → TiCl(OH)2⁺ + Cl + 2 e⁻", "ωB97M-V": 11.96, "PBE0-D3(BJ)": 11.96, "r²SCAN-D4": 12.04, "B2GP-PLYP-D3(BJ)": 11.96, "CCSD(T)": 12.02}], "agreement": {"margin": 0.05, "all methods": {"on_each_member's_sign": {"agree": 2, "disagree": 0}, "on_each_pair's_order": {"agree": 1, "disagree": 0}}, "PBE0-D3(BJ) against ωB97M-V": {"on_each_member's_sign": {"agree": 2, "disagree": 0}, "on_each_pair's_order": {"agree": 1, "disagree": 0}, "mean_difference": 0.005, "mean_absolute_difference_as_percent_of_the_mean_size": 0.0, "mean_absolute_difference_in_changes_between_members_as_percent_of_their_mean_size": 10.0}, "r²SCAN-D4 against ωB97M-V": {"on_each_member's_sign": {"agree": 2, "disagree": 0}, "on_each_pair's_order": {"agree": 1, "disagree": 0}, "mean_difference": 0.11, "mean_absolute_difference_as_percent_of_the_mean_size": 0.9, "mean_absolute_difference_in_changes_between_members_as_percent_of_their_mean_size": 60.0}, "B2GP-PLYP-D3(BJ) against ωB97M-V": {"on_each_member's_sign": {"agree": 2, "disagree": 0}, "on_each_pair's_order": {"agree": 1, "disagree": 0}, "mean_difference": 0.025, "mean_absolute_difference_as_percent_of_the_mean_size": 0.2, "mean_absolute_difference_in_changes_between_members_as_percent_of_their_mean_size": 50.0}, "CCSD(T) against ωB97M-V": {"on_each_member's_sign": {"agree": 2, "disagree": 0}, "on_each_pair's_order": {"agree": 1, "disagree": 0}, "mean_difference": 0.12, "mean_absolute_difference_as_percent_of_the_mean_size": 1.0, "mean_absolute_difference_in_changes_between_members_as_percent_of_their_mean_size": 120.0}}}, {"quantity": "the threshold at 0 K of dissociative attachment, with the electron on what remains, in eV", "methods_and_checks": ["A threshold is the least energy that an electron has to bring for the parts at rest, with no barrier or resonance calculated, and a negative one means that the step gives out energy. Single points in PySCF, in a triple-zeta basis with diffuse functions (quadruple zeta for CCSD(T)), on ωB97X-D3(BJ) structures, with a shared spin–orbit shift and, unless the value is vertical, zero-point energy. A member may never have been made. Each ion has the lowest form that any start reached. Other isomers weren't searched for, and may lie lower. Thresholds of attachment aren't checked against measurements."], "members": [{"member": "e⁻ + TiCl2(OH) → TiCl(OH)⁻ + Cl", "note": "In the reference determinant of B2GP-PLYP-D3(BJ), TiCl(OH)⁻ is a mixture of spins (⟨S²⟩ is 1.08, against 0.75 for a pure doublet), which makes B2GP-PLYP-D3(BJ) less sure.", "ωB97M-V": 3.73, "PBE0-D3(BJ)": 3.99, "r²SCAN-D4": 4.16, "B2GP-PLYP-D3(BJ)": 3.96, "CCSD(T)": 3.87}, {"member": "e⁻ + TiCl2(OH)2 → TiCl(OH)2⁻ + Cl", "note": "CCSD(T) is unsure, since its triples move it by 0.72 eV for this value. The singlet of TiCl(OH)2⁻ lies too close to its triplet to be sure of its spin.", "ωB97M-V": 3.19, "PBE0-D3(BJ)": 3.36, "r²SCAN-D4": 3.81, "B2GP-PLYP-D3(BJ)": 3.52, "CCSD(T)": 3.54}], "agreement": {"margin": 0.05, "all methods": {"on_each_member's_sign": {"agree": 2, "disagree": 0}, "on_each_pair's_order": {"agree": 1, "disagree": 0}}, "PBE0-D3(BJ) against ωB97M-V": {"on_each_member's_sign": {"agree": 2, "disagree": 0}, "on_each_pair's_order": {"agree": 1, "disagree": 0}, "mean_difference": 0.215, "mean_absolute_difference_as_percent_of_the_mean_size": 6.2, "mean_absolute_difference_in_changes_between_members_as_percent_of_their_mean_size": 16.7}, "r²SCAN-D4 against ωB97M-V": {"on_each_member's_sign": {"agree": 2, "disagree": 0}, "on_each_pair's_order": {"agree": 1, "disagree": 0}, "mean_difference": 0.525, "mean_absolute_difference_as_percent_of_the_mean_size": 15.2, "mean_absolute_difference_in_changes_between_members_as_percent_of_their_mean_size": 35.2}, "B2GP-PLYP-D3(BJ) against ωB97M-V": {"on_each_member's_sign": {"agree": 2, "disagree": 0}, "on_each_pair's_order": {"agree": 1, "disagree": 0}, "mean_difference": 0.28, "mean_absolute_difference_as_percent_of_the_mean_size": 8.1, "mean_absolute_difference_in_changes_between_members_as_percent_of_their_mean_size": 18.5}, "CCSD(T) against ωB97M-V": {"on_each_member's_sign": {"agree": 2, "disagree": 0}, "on_each_pair's_order": {"agree": 1, "disagree": 0}, "mean_difference": 0.245, "mean_absolute_difference_as_percent_of_the_mean_size": 7.1, "mean_absolute_difference_in_changes_between_members_as_percent_of_their_mean_size": 38.9}}}]}